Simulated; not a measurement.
{"formula": "Ba2MgGe2O7", "space_group": "P-42_1m", "property": "electronic permittivity and Born charges", "method": {"name": "HSE06 perturbation theory, with the ions held, on the structure from r²SCAN", "program": "dft", "known_error": "In our tests of HSE06 on 19 crystals without moments, the electronic permittivity was typically 2% from the measured one, and at worst 35% too low."}, "notes": ["The indices and the reflectance, at normal incidence, hold well below the gap and above the vibrations, and the polarisability is by Clausius and Mossotti's relation. A single permittivity is a mean over directions, and the single index and the reflectance follow from the mean electronic permittivity. The principal indices are listed lowest first, and the birefringence is their spread.", "Tensors have x along a and y in the plane of a and b, and a Born tensor is that of the atom at its site's listed position, with a row for each direction of the field. An element's sites are numbered in the structure's order.", "The structure's stability wasn't tested in HSE06.", "The remaining notes are on the crystal's structure and ground state.", "The gap in r²SCAN is typically 20 to 30% too narrow, by our tests."], "values": {"electronic_permittivity": 2.87, "refractive_index": 1.69, "principal_refractive_indices": [1.68, 1.68, 1.718], "birefringence": 0.038, "reflectance_below_the_gap": 0.066, "electronic_polarisability_Å3_per_formula_unit": 17.9, "electronic_permittivity_tensor": [[2.82, 0, 0], [0, 2.82, 0], [0, 0, 2.95]], "born_charges_e": [{"site": "Ba", "mean": 2.61, "tensor": [[2.53, 0.42, -0.15], [0.42, 2.53, -0.15], [0.03, 0.03, 2.79]]}, {"site": "Mg", "mean": 1.98, "tensor": [[2.24, -0.04, 0], [0.04, 2.24, 0], [0, 0, 1.47]]}, {"site": "Ge", "mean": 2.97, "tensor": [[2.88, 0.16, 0.07], [0.16, 2.88, 0.07], [-0.03, -0.03, 3.13]]}, {"site": "O1", "mean": -2.03, "tensor": [[-2.17, 0.8, 0], [0.8, -2.17, 0], [0, 0, -1.75]]}, {"site": "O2", "mean": -1.88, "tensor": [[-1.63, -0.15, -0.05], [-0.15, -1.63, -0.05], [-0.01, -0.01, -2.39]]}, {"site": "O3", "mean": -1.83, "tensor": [[-1.73, -0.07, 0.09], [-0.18, -2.08, -0.16], [0.06, -0.1, -1.69]]}]}, "structure": {"cell": {"a": 8.387, "c": 5.562}, "sites": [["Ba", "4e", 0.1651, 0.6651, 0.491], ["Mg", "2a", 0, 0, 0], ["Ge", "4e", 0.3589, 0.8589, 0.0421], ["O", "2c", 0, 0.5, 0.8393], ["O", "4e", 0.3612, 0.8612, 0.7315], ["O", "8f", 0.0793, 0.1829, 0.8142]], "relaxed_in": "r²SCAN", "starting_structure": "a calculated one from the Materials Project"}, "ground_state": {"method": "r²SCAN", "program": "dft", "energy_above_hull_meV_per_atom": 0, "magnetic_order": "none"}, "run_times": {"this_property": ["HSE06 single point (24 atoms, 8 k-points): 59 s on 16 vCPUs (AMD EPYC).", "HSE06 DFPT permittivity and Born charges with their ground state (24 atoms, 8 k-points): 4.3 min on 16 vCPUs (AMD EPYC).", "Together these used 85 vCPU-minutes."]}}